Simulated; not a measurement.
{"material": "A free film of rock salt (Fm-3m) ZnO with (110) faces, 16 layers of cations thick, at its crystal's own lattice, bare", "series": ["A free film of rock salt (Fm-3m) ZnO with (110) faces, at its crystal's own lattice, bare. What changes is the thickness.", "A free film of a compound in the phase rock salt (Fm-3m) with (110) faces, 16 layers of cations thick, at its crystal's own lattice, bare. What changes is the compound."], "method": "Plane-wave PAW DFT in VASP 6.6.1, with static nuclei and a 600 eV cutoff, on a neutral periodic film of Zn16O16 with 14 Å of vacuum and a dipole correction. It was cut from the crystal's r²SCAN+rVV10 structure (indexed on a cell of 4.259, 4.259 and 4.259 Å at 90.0°, 90.0° and 90.0°), with a face of 3.012 × 4.259 Å at 90.0°. Energies are on a 3×4 k-mesh that is shifted off Γ. Levels are on a 6×4 one with Γ, which can miss a band's edge, and so are HSE06's energies, as differences from r²SCAN+rVV10's. One-shot HSE06 is HSE06's energy and levels on r²SCAN+rVV10's orbitals, without self-consistency. There is no vibrational energy, substrate or electrode. The learned potential PET-MAD, with an electrostatic term of ours, relaxed 129 arrangements of a face on 1 cut between the layers of cations, with the inside held, and then 21 whole films. With its steps, r²SCAN+rVV10 relaxed 4 structures, and this is the lowest that keeps the phase. The others ended +0.06, +0.08 and +0.13 eV from it. No larger cell was searched, and no other phase unless the film fell into it. Every atom was free, with no symmetry. The other functionals' values are single points on that structure and on its crystal's. By our own marks, a film keeps its phase if at most a twentieth of its middle layers' bonds break, as few are new, and as vectors they lie within 0.35 Å of the crystal's on average. A bond that moves by over 1.2 Å counts as broken.", "known_errors": ["r²SCAN+rVV10's bare surface energies, as means over Wulff shapes, against 17 measured on oxides, nearly all by calorimetry on powders: 28% off on average (our mark is 25%), and 7 are too large in size; the changes between them are 79% off (mark 50%), and 37 of 49 go the right way. This missed our marks. The measurements disagree too: monoclinic ZrO2 has 3.45 J/m² by its heat of solution (Radha et al., 2009), and 1.93 by that of adsorbing water (Drazin and Castro, 2015).", "r²SCAN+rVV10's shifts of the outer atoms, against 18 from diffraction on TiO2, Al2O3, MgO and ZnO: 64% off on average (our mark is 40%), and 12 are too large in size; 16 of 18 have the right sign. This missed our marks.", "The crystals' ionisation energies in HSE06, one-shot or self-consistent, against 9 from photoemission on oxides and GaN: 7% off on average (our mark is 10%), and 3 are too large in size; the changes between them are 71% off (mark 50%), and 24 of 27 go the right way. This missed our marks.", "A search with twice the effort, from another seed, found a lower form, by over 0.02 J/m², in 0 of 40 bare films that keep their phase. The largest gain was 0.00 J/m², or 0% of their mean surface energy.", "The records give the forms so found, but a film with no such start may have missed as much.", "In PBEsol, Quantum ESPRESSO's energies for each area differ from VASP's by 1.1% on average, in 82 of our bare films.", "On average over the 27 of our bare ZnO films that had both, one-shot HSE06 differs from self-consistent HSE06 by 0.4% in the energy for each area, +0.32 eV (+5.0%) in the ionisation energy and +0.09 eV (+3.4%) in the gap."], "thickness_at_the_crystal's_density_nm": 2.41, "r²SCAN+rVV10_phase": "Of the 48 bonds that its middle has as cut, it has broken 0, and it has made 0 new. As vectors they lie 0.01 Å from the crystal's. The coordination there is 6.0. So it keeps its phase.", "energies": {"about": "The film's energy over that of its crystal, for the area of its two faces, so it's their mean.", "surface_energy_J_per_m2": {"r²SCAN+rVV10": 2.018, "r²SCAN": 1.756, "PBEsol": 1.606, "LDA": 1.825, "one-shot HSE06": 1.631, "spread_as_percent_of_the_main_value": 20}, "the_compound's_usual_phase": "wurtzite (P6₃mc)", "the_film's_energy_over_that_phase's_crystal_meV_per_cation": {"r²SCAN+rVV10": 349.9, "r²SCAN": 379.1, "PBEsol": 387.2, "LDA": 399.3, "one-shot HSE06": 419.9}, "its_own_crystal's_part_of_that_meV_per_cation": {"r²SCAN+rVV10": 148.0, "r²SCAN": 203.3, "PBEsol": 226.5, "LDA": 216.6, "one-shot HSE06": 256.7}}, "r²SCAN+rVV10_stress": {"about": "The film's stress beyond its crystal's, as the mean of its two faces. It's positive where a face would shrink, and x is along the cell's first axis.", "surface_stress_N_per_m": {"xx": -2.56, "yy": 6.72, "xy": 0.01}}, "levels_eV": {"the_top's_vacuum_over_the_bottom's": {"r²SCAN+rVV10": 0.0, "r²SCAN": 0.0, "PBEsol": 0.0, "LDA": 0.0}, "about_the_edges": "Against the vacuum beside each face. The film's own edges are its last filled and first empty levels, wherever in the film they lie. The crystal's edges are those of the bulk, placed by the mean potential at the middle layers' cations, so they leave out surface states and confinement.", "the_film's_own_edges": {"r²SCAN+rVV10": {"top": {"ionisation_energy": 5.3, "electron_affinity": 4.66}, "bottom": {"ionisation_energy": 5.3, "electron_affinity": 4.66}, "gap": 0.64}, "one-shot HSE06": {"top": {"ionisation_energy": 6.29, "electron_affinity": 4.41}, "bottom": {"ionisation_energy": 6.29, "electron_affinity": 4.41}, "gap": 1.87}}, "the_crystal's_edges": {"r²SCAN+rVV10": {"top": {"ionisation_energy": 5.63, "electron_affinity": 4.08}, "bottom": {"ionisation_energy": 5.63, "electron_affinity": 4.08}, "gap": 1.56}, "one-shot HSE06": {"top": {"ionisation_energy": 6.65, "electron_affinity": 3.87}, "bottom": {"ionisation_energy": 6.65, "electron_affinity": 3.87}, "gap": 2.78}}}, "r²SCAN+rVV10_structure": {"about": "Coordinations are Hoppe's effective ones, with their weighted bond lengths. An anion's charge is Bader's, with its hydrogens'. A face's anions are those down to 1.2 Å under its outer layer of cations.", "space_group_within_0.05_A": "Pmmn", "its_cut_leaves_two_like_faces": true, "the_crystal": {"coordination": 6.0, "bond_A": 2.13, "bader_charge_e": 1.32, "anions": ["1 O on 6 cations at 2.13 Å, -1.32 e"]}, "layers_of_cations_from_the_top": {"coordination": [3.9, 5.8, 6.0, 6.0, 6.0, 6.0, 6.0, 6.0, 6.0, 6.0, 6.0, 6.0, 6.0, 6.0, 5.8, 3.9], "bond_A": [2.072, 2.105, 2.133, 2.127, 2.13, 2.129, 2.13, 2.13, 2.13, 2.13, 2.129, 2.13, 2.127, 2.133, 2.105, 2.072], "bader_charge_e": [1.23, 1.3, 1.32, 1.32, 1.32, 1.32, 1.32, 1.32, 1.32, 1.32, 1.32, 1.32, 1.32, 1.32, 1.3, 1.23]}, "spacings_between_them_A": [1.289, 1.638, 1.45, 1.533, 1.492, 1.512, 1.503, 1.509, 1.502, 1.512, 1.492, 1.533, 1.45, 1.638, 1.289], "their_changes_from_the_crystal's_percent": [-14.4, 8.8, -3.7, 1.8, -0.9, 0.4, -0.2, 0.2, -0.2, 0.4, -0.9, 1.8, -3.7, 8.8, -14.4], "each_face's_anions_and_any_foreign_ones_inside": {"top": ["1 O on 4 cations at 2.08 Å, -1.23 e"], "bottom": ["1 O on 4 cations at 2.08 Å, -1.23 e"]}, "cell_A": [[3.012, 0.0, 0.0], [0.0, 4.259, 0.0], [0.0, 0.0, 36.5]], "fractional_positions": {"O": "0.5019 0.0032 0.8079; 0.0021 0.5027 0.7688; 0.5031 0.0015 0.7266; 0.0033 0.5002 0.6857; 0.5033 0.9989 0.6443; 0.0031 0.4980 0.6031; 0.5027 0.9975 0.5619; 0.0021 0.4977 0.5206; 0.5014 0.9985 0.4794; 0.0008 0.4995 0.4381; 0.5002 0.0002 0.3969; 0.9996 0.5004 0.3557; 0.4992 0.0001 0.3143; 0.9990 0.4997 0.2734; 0.4986 0.9992 0.2312; 0.9986 0.4990 0.1921", "Zn": "0.5019 0.5043 0.8061; 0.0020 0.0031 0.7708; 0.5029 0.5015 0.7259; 0.0031 0.0000 0.6861; 0.5032 0.4985 0.6441; 0.0030 0.9973 0.6033; 0.5026 0.4968 0.5618; 0.0020 0.9971 0.5207; 0.5013 0.4982 0.4793; 0.0006 0.9997 0.4382; 0.4999 0.5008 0.3967; 0.9995 0.0007 0.3559; 0.4989 0.5003 0.3139; 0.9986 0.9998 0.2741; 0.4985 0.4992 0.2292; 0.9983 0.9990 0.1939"}}, "run_times": ["a crystal's r²SCAN+rVV10 relaxation in VASP, with steps from PET-MAD, 2 runs (2 to 4 atoms): 198 to 283 s each on 8 vCPUs (AMD EPYC).", "a search of the faces with the learned potential PET-MAD, 2 runs (32 atoms): 59 to 62 s each on 16 vCPUs (AMD EPYC).", "a film's r²SCAN+rVV10 relaxation in VASP, with steps from PET-MAD, 5 runs (32 atoms): 1,249 to 2,179 s each on 16 vCPUs (AMD EPYC, Intel Xeon).", "a film's single points in VASP, in r²SCAN+rVV10, r²SCAN, PBEsol and the LDA, with Bader's charges by critic2 (32 atoms): 1,015 s on 16 vCPUs (AMD EPYC).", "a film's one-shot HSE06 single point in VASP, after one in r²SCAN+rVV10 (32 atoms): 1,227 s on 16 vCPUs (AMD EPYC).", "a crystal's single points in VASP, in r²SCAN+rVV10, r²SCAN, PBEsol and the LDA, with Bader's charges by critic2, 3 runs (2 to 4 atoms): 131 to 258 s each on 8 vCPUs (AMD EPYC).", "a crystal's one-shot HSE06 single point in VASP, after one in r²SCAN+rVV10, 3 runs (2 to 4 atoms): 216 to 370 s each on 8 vCPUs (AMD EPYC, Intel Xeon)."]}